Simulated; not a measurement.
{"formula": "VWCr2", "space_group": "Fm-3m", "property": "magnetic ground state among collinear orders", "method": {"name": "r²SCAN", "program": "dft", "known_error": "On metals of V to Ni other than oxides and halides in our tests, it told rightly whether a magnet has a net moment or is an antiferromagnet in 82 of 96, made strong magnets' net moments 14% too large on average, and gave moments to 13 of 22 that have no magnetic order. Its competing phases and elements may have used any of our builds. Put on one zero, their energies agreed within 0.13 meV per atom in nine of ten, but about one magnetic run in fifty ended in another state."}, "notes": ["The moments are spins alone, and a site's is that within a sphere whose radius is about 0.4 of its atom's shortest bond.", "The values with spin–orbit coupling rest on a further run, with no atom moved and the spins started along c. All the others leave it out.", "Moments that are too large can reverse the polarisation's sign, as they do in iron.", "r²SCAN puts the magnetic metals Cr, Fe and Co too low in energy beside many of their compounds, so one that has been made can seem unstable, most of all where that element is among its competing phases.", "In our tests r²SCAN made most magnetic metals' net moments too large, a few by over half. A weak moment can be several times too large, and even a large one may not be real."], "caution": "Some of these results are doubtful; see the notes after them.", "values": {"magnetic_order": "ferrimagnetic", "kind_of_order_is_decided_in_this_method": true, "net_moment_μB_per_formula_unit": 0.66, "magnetisation_T": 0.15, "site_moments_μB": {"V": -1.03, "W": -0.39, "Cr": 1.13}, "spin_polarisation_at_fermi_level_percent": -35, "with_spin_orbit": {"sizes_of_spin_moments_μB": {"V": 1.03, "W": 0.38, "Cr": 1.12}, "net_spin_moment_μB_per_formula_unit": 0.66}, "without_it_on_the_same_k_points": {"sizes_of_spin_moments_μB": {"V": 1.03, "W": 0.38, "Cr": 1.12}, "net_spin_moment_μB_per_formula_unit": 0.65}, "list_of_orders": [{"order": "the ground state's order (spins opposed in all of the Cr–V pairs at 2.58 Å)", "energy_meV_per_magnetic_atom": 0}, {"order": "no moments", "energy_meV_per_magnetic_atom": 16.9}]}, "structure": {"cell": {"a": 5.951}, "sites": [["V", "4a", 0, 0, 0], ["W", "4b", 0.5, 0.5, 0.5], ["Cr", "8c", 0.25, 0.25, 0.25]], "relaxed_in": "r²SCAN", "starting_structure": "a calculated one from the Alexandria database"}, "ground_state": {"method": "r²SCAN", "program": "dft", "energy_above_hull_meV_per_atom": 91}, "notes_on_the_results": {"notes": ["By their coarse meshes of k-points, the list's energies can be several meV off.", "The polarisation is averaged over about 0.1 eV, and is negative since it favours the minority spin.", "Spins are opposed in all of the Cr–V pairs at 2.58 Å and in none of the Cr–Cr pairs at 2.98 Å.", "This is the lowest state found from 14 collinear starts. The list's distances and energies, per V or Cr atom, are from rougher runs with fewer k-points, on the structure relaxed from parallel spins. Some spins of a parallel start turned over by themselves, so there is no relaxed parallel state to compare with."]}}